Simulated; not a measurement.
{"formula": "HgZnTe2", "space_group": "Cm", "property": "infrared spectrum", "method": {"name": "r²SCAN+rVV10, from the harmonic vibrations at Γ and the Born charges, with the response to a field in r²SCAN", "program": "dft", "known_error": "In our tests of r²SCAN on 200 measured infrared and Raman lines of 41 crystals, half of the frequencies were within 1.6% and nine in ten within 7%, soft ones worst, but no intensity was compared with a measurement."}, "notes": ["By symmetry, the optical modes are 14A′ + 7A″, seen in both Raman and infrared spectra.", "Only a few kinds of bond are examined in naming a mode's motion, so it may also stretch others.", "The lines are at their harmonic, transverse frequencies. Stability away from Γ wasn't calculated. Intensities are areas, averaged over directions and for a mole of the formula as it's written. A relative one has the largest as 100. Brackets give the direction of the field that is absorbed. Only the main shares of the kinetic energy are given.", "The remaining notes are on the crystal's structure and ground state.", "The ground state's two gaps alone don't show whether spin–orbit coupling has inverted the bands.", "Without spin–orbit coupling, a narrow gap in r²SCAN+rVV10 of a compound of Sb, Te, Hg or Tl can be too wide as well as too narrow.", "With spin–orbit coupling a gap in r²SCAN+rVV10 is usually too narrow, unless the bands are inverted, so it needn't be nearer the real one than the gap without."], "caution": "Some of these results are doubtful; see the notes after them.", "structure": {"cell": {"a": 14.747, "b": 4.436, "c": 7.739, "beta": 99.67}, "sites": [["Hg", "2a", 0, 0, 0], ["Hg", "2a", 0.2449, 0, 0.7335], ["Zn", "2a", 0.4938, 0, 0.4837], ["Zn", "2a", 0.7486, 0, 0.2426], ["Te", "2a", 0.194, 0, 0.0683], ["Te", "2a", 0.4384, 0, 0.7892], ["Te", "2a", 0.6747, 0, 0.5302], ["Te", "2a", 0.9301, 0, 0.3169]], "relaxed_in": "r²SCAN+rVV10", "starting_structure": "a calculated one from the Alexandria database"}, "values": {"infrared_active_lines": 21, "strongest_line_cm-1": 170, "its_intensity_km_per_mol": 90.5, "total_intensity_km_per_mol": 584, "highest_polar_longitudinal_frequency_cm-1": 193, "lines": [{"frequency_cm-1": 18, "symmetry": "A″ (∥ b)", "relative_intensity": 0, "raman_active": true, "kinetic_energy": "Hg 74%, Te 26%"}, {"frequency_cm-1": 25, "symmetry": "A′ (⊥ b)", "relative_intensity": 0, "raman_active": true, "kinetic_energy": "Hg 58%, Te 34%"}, {"frequency_cm-1": 31, "symmetry": "A″ (∥ b)", "relative_intensity": 6, "raman_active": true, "kinetic_energy": "Te 41%, Hg 35%, Zn 24%"}, {"frequency_cm-1": 42, "symmetry": "A′ (⊥ b)", "relative_intensity": 2, "raman_active": true, "kinetic_energy": "Hg 63%, Te 26%"}, {"frequency_cm-1": 44, "symmetry": "A″ (∥ b)", "relative_intensity": 0, "raman_active": true, "kinetic_energy": "Te 58%, Zn 41%"}, {"frequency_cm-1": 46, "symmetry": "A′ (⊥ b)", "relative_intensity": 8, "raman_active": true, "kinetic_energy": "Te 40%, Hg 32%, Zn 28%"}, {"frequency_cm-1": 93, "symmetry": "A′ (⊥ b)", "relative_intensity": 27, "raman_active": true, "kinetic_energy": "Hg 57%, Te 32%"}, {"frequency_cm-1": 104, "symmetry": "A′ (⊥ b)", "relative_intensity": 8, "raman_active": true, "kinetic_energy": "Te 46%, Hg 36%, Zn 18%"}, {"frequency_cm-1": 118, "symmetry": "A′ (⊥ b)", "relative_intensity": 6, "raman_active": true, "kinetic_energy": "Te 61%, Zn 22%, Hg 16%"}, {"frequency_cm-1": 122, "symmetry": "A″ (∥ b)", "relative_intensity": 99, "raman_active": true, "kinetic_energy": "Te 71%, Hg 26%"}, {"frequency_cm-1": 127, "symmetry": "A″ (∥ b)", "relative_intensity": 0, "raman_active": true, "kinetic_energy": "Te 75%, Hg 25%"}, {"frequency_cm-1": 127, "symmetry": "A′ (⊥ b)", "relative_intensity": 54, "raman_active": true, "kinetic_energy": "Te 73%, Hg 23%"}, {"frequency_cm-1": 131, "symmetry": "A′ (⊥ b)", "relative_intensity": 18, "raman_active": true, "kinetic_energy": "Te 86%"}, {"frequency_cm-1": 134, "symmetry": "A′ (⊥ b)", "relative_intensity": 76, "raman_active": true, "kinetic_energy": "Te 79%"}, {"frequency_cm-1": 145, "symmetry": "A′ (⊥ b)", "relative_intensity": 0, "raman_active": true, "kinetic_energy": "Te 89%"}, {"frequency_cm-1": 169, "symmetry": "A″ (∥ b)", "relative_intensity": 43, "raman_active": true, "kinetic_energy": "Zn 59%, Te 41%", "motion": "stretches Zn–Te"}, {"frequency_cm-1": 170, "symmetry": "A′ (⊥ b)", "relative_intensity": 100, "raman_active": true, "kinetic_energy": "Zn 74%, Te 26%", "motion": "stretches Zn–Te"}, {"frequency_cm-1": 173, "symmetry": "A″ (∥ b)", "relative_intensity": 66, "raman_active": true, "kinetic_energy": "Zn 61%, Te 39%", "motion": "stretches Zn–Te"}, {"frequency_cm-1": 173, "symmetry": "A′ (⊥ b)", "relative_intensity": 25, "raman_active": true, "kinetic_energy": "Zn 70%, Te 30%", "motion": "stretches Zn–Te"}, {"frequency_cm-1": 178, "symmetry": "A′ (⊥ b)", "relative_intensity": 12, "raman_active": true, "kinetic_energy": "Zn 61%, Te 39%", "motion": "stretches Zn–Te"}, {"frequency_cm-1": 182, "symmetry": "A′ (⊥ b)", "relative_intensity": 93, "raman_active": true, "kinetic_energy": "Zn 58%, Te 42%", "motion": "stretches Zn–Te"}]}, "ground_state": {"method": "r²SCAN+rVV10", "program": "dft", "energy_above_hull_meV_per_atom": 8, "magnetic_order": "none"}, "notes_on_the_results": {"notes": ["The second strongest line, at 122 cm⁻¹, is 99% as strong as the strongest, so a small error could make them change places.", "The Born charges, as means over directions and each element's atoms, are 2.76 for Hg, 2.11 for Zn and −2.44 for Te.", "The lowest vibration at Γ, at 18 cm⁻¹, is too near zero to tell whether the crystal would distort.", "Spin–orbit coupling may invert the bands, and these values, which leave it out, could then be far off."]}, "run_times": {"this_property": ["r²SCAN+rVV10 finite-difference Γ-point phonons with their ground state (8 atoms, 160 k-points): 2.0 min on 16 vCPUs (AMD EPYC).", "r²SCAN DFPT permittivity and Born charges with their ground state (8 atoms, 160 k-points, further k-points of its own for the field's response): 2.3 min on 16 vCPUs (AMD EPYC).", "Together these used 68 vCPU-minutes."]}}